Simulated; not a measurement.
{"material": "amorphous SiO₂/largely crystalline HfO₂ with an oxide layer of 75% Sr and 25% Nb", "family": "dipole layers between amorphous silica and largely crystalline hafnia", "design": {"dopant": "Nb", "codopant": "Sr", "share": 75}, "added_cations_1e14_per_cm2": {"Nb": 1.81, "Sr": 5.44}, "method": "Learned potentials made this structure. NEP89 quenched the two films, and PET-MAD relaxed them, and then, with every mass set to 25 u, melted the middle of the stack at 5000 K, held it at 3200 K for 4.5 ps, cooled it to 1400 K in 9 ps and then to 100 K, and relaxed it. r²SCAN at 500 eV (PAW, Γ point, dipole correction) then relaxed it for up to 12 steps, towards 0.12 eV/Å. Atoms tagged 0 stayed where the potentials put them, and those tagged 2 moved as one body. The undoped stacks' and crystalline oxides' values were calculated beforehand in the DFT code, with the same PAW files. A threshold shift is the vacuum step of a blank, which is the same stack with a layer of HfO₂, less this stack's.", "check_against_measurements": "This method missed its check: for six elements, differences between mean shifts were 0.32 V off, where 0.25 was allowed and predicting no change gives 0.44. That supports a large change's direction, and not its size. The other quantities are unchecked. No measured shift was compared for Nb. Measured with Sr alone, in other stacks: the most negative of five caps of unknown dose (Kirsch et al., Applied Physics Letters, 2008), whose shifts were 0.25 to 0.6 V in size (Sivasubramani et al., VLSI Symposium 2007).", "limits": "There is no silicon channel, gate metal or fixed charge, and the layer was put at the interface by hand. The potentials have no explicit long-range electrostatics. PET-MAD's energies favour large dipoles more than r²SCAN's do, so it probably exaggerates differences between layers. The slab's free faces can set its gap. The melt's height is fixed by an assumed volume for each oxide, which the added thickness mostly repeats.", "note": "This is one small glass. Its step scatters from glass to glass by 0.6 to 1.2 V, depending on the layer, so only the mean of many is a prediction. A state's shares are as the DFT code divides it among the atoms, and another division would give other shares.", "zero_of_the_shifts": "The blank only adds HfO₂ to HfO₂, which should shift nothing, yet its vacuum step lies 0.26 ± 0.05 V from that of the stack with no layer, for an unknown cause. So the zero of these shifts is unsure by about that much, and those from the blank were mostly more negative than the measured ones.", "threshold_shift_of_all_cells_V": {"mean": -0.974, "standard_error": 0.083, "cells": 128, "mean_from_the_stack_with_no_layer": -0.709}, "r2SCAN": {"vacuum_step_hafnia_less_silica_eV": -2.127, "slab_gap_eV": 2.816, "highest_filled_state_shares": {"O": 0.94, "Si": 0.03, "Hf": 0.01, "Nb": 0.01, "Sr": 0.01}, "lowest_empty_state_shares": {"O": 0.32, "Si": 0.0, "Hf": 0.08, "Nb": 0.6, "Sr": 0.01}, "threshold_shift_V": 0.425, "largest_force_left_eV_per_angstrom": 0.046, "dopants": {"Nb": {"effective_coordination_number": 4.52, "oxygen_bond_angstrom": 1.924, "share_of_its_oxygens_on_Si": 0.1, "share_of_its_oxygens_on_Hf": 0.8}, "Sr": {"effective_coordination_number": 5.52, "oxygen_bond_angstrom": 2.498, "share_of_its_oxygens_on_Si": 0.36, "share_of_its_oxygens_on_Hf": 0.61}}, "Si_O_Si_bridges": 44, "oxygens_on_one_Si": 8, "O_O_bonds": 0}, "structure_from_the_learned_potentials": {"cell_angstrom": [10.5, 10.5, 29.0], "elements": "O O O O O Si Si Si Si O Si Si O O O O O O O O Si Si O O Si Si O O O O Si O O Si Si O O Si O O Si Si Si Si O Si O O O O O O Si Si O O O Si O O O O O Si O O O O O Si O O Hf O Hf Hf Hf Hf O O O O O O O O O O O Hf O O O O O O O O O O O O O O Hf Hf Hf O O O O O Hf Hf Hf O O O O O Hf Hf Hf Hf Hf Hf O Hf O Hf Hf O O O O O Hf Hf O O Hf O O O O Nb O Sr O O O Sr O O O O O Sr Nb Sr Sr Sr O", "tags": "0110100111100100111001010110001111000011111110111000011100000000001110012211112111212112212221211212122112122121212112121221222211221111212221121111111111111111111", "positions_angstrom": [[1.5, 6.109, 8.577], [8.886, 4.062, 10.461], [0.756, 8.483, 9.627], [9.453, 1.032, 5.25], [0.391, 8.285, 13.131], [4.208, 8.184, 6.255], [9.647, 2.476, 6.045], [9.596, 9.269, 13.521], [1.223, 6.893, 12.838], [3.793, 9.242, 10.588], [7.493, 4.495, 9.649], [3.072, 6.487, 8.443], [7.533, 4.379, 7.946], [9.876, 0.226, 14.133], [8.498, 3.562, 5.631], [2.8, 2.696, 7.569], [2.096, 1.453, 9.829], [0.983, 3.876, 10.48], [5.286, 7.416, 11.911], [9.347, 2.106, 7.608], [7.524, 4.675, 6.36], [10.275, 4.95, 10.708], [7.769, 8.031, 7.688], [2.303, 2.442, 12.39], [6.704, 9.218, 7.718], [0.308, 7.18, 8.898], [4.908, 4.933, 11.807], [3.265, 4.152, 5.485], [8.193, 6.123, 5.975], [9.105, 8.671, 5.448], [2.162, 2.801, 10.841], [5.324, 2.511, 12.23], [8.938, 0.46, 9.745], [6.274, 1.168, 12.37], [9.963, 10.041, 5.761], [0.976, 9.902, 5.242], [5.645, 8.907, 6.533], [2.952, 1.328, 8.433], [5.737, 0.293, 11.107], [10.436, 1.291, 11.616], [6.134, 5.993, 11.949], [3.878, 7.66, 11.117], [9.036, 0.612, 11.352], [5.026, 3.549, 11.002], [1.892, 6.304, 14.171], [2.338, 2.895, 6.012], [7.828, 1.492, 12.02], [3.782, 6.658, 9.88], [3.614, 3.34, 10.272], [3.351, 7.867, 7.608], [0.69, 3.065, 5.88], [9.98, 10.101, 7.383], [4.397, 5.188, 6.123], [4.967, 10.166, 9.856], [5.902, 9.103, 9.117], [6.846, 5.633, 13.378], [5.934, 4.643, 5.92], [2.359, 10.478, 5.857], [3.961, 5.355, 7.691], [3.424, 9.337, 5.435], [2.252, 0.192, 7.489], [2.692, 1.472, 5.262], [4.458, 0.77, 8.697], [8.807, 7.499, 6.582], [10.143, 7.243, 7.445], [4.354, 6.725, 5.508], [0.288, 5.708, 12.131], [9.857, 6.188, 9.779], [6.279, 3.444, 9.98], [9.003, 0.622, 8.165], [7.481, 0.161, 7.735], [2.498, 7.491, 11.97], [3.872, 5.046, 23.329], [5.022, 3.295, 23.754], [7.861, 8.651, 19.631], [1.709, 5.51, 15.97], [7.199, 4.735, 15.199], [10.395, 10.226, 18.317], [10.272, 3.305, 23.758], [4.297, 1.353, 17.069], [8.567, 3.394, 14.984], [1.29, 3.247, 20.145], [2.58, 3.302, 23.705], [8.965, 9.588, 12.018], [5.342, 5.046, 21.94], [9.296, 1.373, 17.886], [9.146, 5.774, 18.767], [5.341, 8.548, 21.938], [10.268, 10.304, 23.753], [5.477, 10.385, 18.292], [7.826, 10.302, 23.704], [7.868, 8.552, 21.746], [5.343, 1.549, 21.935], [1.729, 9.086, 17.77], [2.577, 10.299, 23.701], [1.278, 10.321, 20.104], [1.288, 6.788, 20.102], [2.621, 1.554, 21.746], [7.607, 6.516, 16.197], [2.619, 8.553, 21.741], [9.44, 8.262, 18.453], [5.019, 10.298, 23.751], [5.017, 6.796, 23.753], [1.343, 4.936, 18.114], [7.429, 4.941, 19.415], [1.207, 10.304, 22.228], [2.504, 1.684, 19.607], [7.87, 5.05, 21.749], [10.268, 6.801, 23.754], [1.305, 3.726, 15.468], [7.825, 6.805, 23.704], [9.146, 3.47, 19.704], [6.46, 3.298, 22.228], [8.12, 1.7, 19.58], [1.21, 3.305, 22.23], [3.46, 5.618, 16.923], [6.894, 6.863, 20.047], [7.872, 1.554, 21.747], [6.87, 8.963, 17.846], [7.829, 3.302, 23.705], [3.331, 5.27, 18.897], [3.87, 8.547, 23.327], [9.12, 8.551, 23.332], [0.151, 5.033, 19.709], [6.456, 6.798, 22.229], [9.123, 5.051, 23.333], [2.576, 6.803, 23.697], [3.875, 1.548, 23.329], [5.508, 3.742, 15.715], [5.516, 3.184, 17.679], [6.458, 10.3, 22.228], [0.091, 8.553, 21.942], [3.732, 10.373, 19.371], [7.406, 4.06, 17.494], [9.068, 10.362, 19.877], [10.495, 6.649, 16.211], [9.124, 1.554, 23.333], [2.497, 8.582, 19.61], [0.093, 1.557, 21.942], [2.621, 5.048, 21.744], [1.205, 6.802, 22.225], [6.524, 10.272, 20.08], [3.748, 3.163, 18.949], [0.091, 5.052, 21.94], [6.589, 3.147, 20.059], [2.851, 0.008, 16.787], [7.018, 5.825, 10.553], [9.878, 3.466, 17.079], [2.482, 0.318, 15.089], [6.674, 1.482, 17.985], [4.335, 9.288, 16.92], [5.376, 7.13, 17.111], [6.048, 0.743, 13.887], [5.382, 5.058, 18.603], [3.839, 7.208, 19.18], [1.573, 1.183, 17.858], [8.69, 8.384, 14.569], [3.911, 2.246, 14.306], [9.105, 7.789, 16.452], [0.116, 2.533, 13.587], [1.421, 9.923, 11.232], [7.966, 0.714, 15.534], [9.689, 9.62, 16.502]]}, "structure_after_r2SCAN": {"cell_angstrom": [10.5, 10.5, 29.0], "elements": "O O O O O Si Si Si Si O Si Si O O O O O O O O Si Si O O Si Si O O O O Si O O Si Si O O Si O O Si Si Si Si O Si O O O O O O Si Si O O O Si O O O O O Si O O O O O Si O O Hf O Hf Hf Hf Hf O O O O O O O O O O O Hf O O O O O O O O O O O O O O Hf Hf Hf O O O O O Hf Hf Hf O O O O O Hf Hf Hf Hf Hf Hf O Hf O Hf Hf O O O O O Hf Hf O O Hf O O O O Nb O Sr O O O Sr O O O O O Sr Nb Sr Sr Sr O", "tags": "0110100111100100111001010110001111000011111110111000011100000000001110012211112111212112212221211212122112122121212112121221222211221111212221121111111111111111111", "positions_angstrom": [[1.5, 6.109, 8.577], [8.785, 4.044, 10.49], [0.671, 8.41, 9.707], [9.453, 1.032, 5.25], [0.297, 8.292, 12.993], [4.208, 8.184, 6.255], [9.647, 2.476, 6.045], [9.439, 9.18, 13.395], [1.141, 6.916, 12.705], [3.762, 9.251, 10.54], [7.436, 4.503, 9.622], [3.072, 6.487, 8.443], [7.533, 4.379, 7.946], [9.673, 0.125, 14.041], [8.498, 3.562, 5.631], [2.8, 2.696, 7.569], [2.07, 1.443, 9.808], [0.877, 3.831, 10.388], [5.232, 7.443, 11.898], [9.347, 2.106, 7.608], [7.524, 4.675, 6.36], [10.189, 4.912, 10.643], [7.769, 8.031, 7.688], [2.181, 2.473, 12.322], [6.704, 9.218, 7.718], [0.274, 7.14, 8.898], [4.846, 4.954, 11.752], [3.265, 4.152, 5.485], [8.193, 6.123, 5.975], [9.105, 8.671, 5.448], [2.087, 2.815, 10.774], [5.243, 2.512, 12.138], [8.859, 0.479, 9.734], [6.186, 1.174, 12.311], [9.963, 10.041, 5.761], [0.976, 9.902, 5.242], [5.645, 8.907, 6.533], [2.952, 1.328, 8.433], [5.728, 0.275, 11.056], [10.365, 1.175, 11.591], [6.072, 6.017, 11.876], [3.841, 7.683, 11.082], [8.937, 0.549, 11.335], [4.952, 3.578, 10.936], [1.793, 6.338, 14.044], [2.338, 2.895, 6.012], [7.769, 1.467, 12.055], [3.784, 6.654, 9.873], [3.53, 3.384, 10.225], [3.351, 7.867, 7.608], [0.69, 3.065, 5.88], [9.98, 10.101, 7.383], [4.397, 5.188, 6.123], [4.954, 10.148, 9.819], [5.891, 9.078, 9.106], [6.781, 5.64, 13.287], [5.934, 4.643, 5.92], [2.359, 10.478, 5.857], [3.961, 5.355, 7.691], [3.424, 9.337, 5.435], [2.252, 0.192, 7.489], [2.692, 1.472, 5.262], [4.458, 0.77, 8.697], [8.807, 7.499, 6.582], [10.143, 7.243, 7.445], [4.354, 6.725, 5.508], [0.235, 5.716, 12.016], [9.777, 6.101, 9.663], [6.202, 3.468, 9.922], [9.003, 0.622, 8.165], [7.481, 0.161, 7.735], [2.451, 7.53, 11.91], [3.466, 5.116, 23.03], [4.616, 3.365, 23.455], [7.464, 8.717, 19.344], [1.471, 5.49, 15.778], [6.999, 4.672, 15.077], [9.999, 10.257, 18.078], [9.866, 3.375, 23.459], [3.914, 1.42, 16.805], [8.371, 3.344, 14.829], [0.908, 3.292, 19.846], [2.174, 3.373, 23.406], [8.772, 9.511, 11.921], [4.937, 5.116, 21.641], [8.948, 1.425, 17.634], [8.844, 5.77, 18.392], [4.936, 8.618, 21.639], [9.863, 10.374, 23.454], [5.092, 10.433, 18.009], [7.421, 10.372, 23.405], [7.463, 8.622, 21.447], [4.937, 1.62, 21.636], [1.331, 9.137, 17.483], [2.172, 10.37, 23.402], [0.888, 10.377, 19.816], [0.871, 6.902, 19.828], [2.216, 1.625, 21.447], [7.301, 6.516, 16.048], [2.214, 8.624, 21.442], [9.1, 8.264, 18.299], [4.614, 10.369, 23.452], [4.611, 6.867, 23.454], [1.098, 5.011, 17.897], [7.111, 5.002, 19.125], [0.802, 10.375, 21.929], [2.129, 1.743, 19.311], [7.465, 5.121, 21.45], [9.862, 6.871, 23.455], [1.084, 3.706, 15.302], [7.42, 6.875, 23.405], [8.789, 3.535, 19.471], [6.055, 3.369, 21.93], [7.754, 1.776, 19.301], [0.805, 3.375, 21.931], [3.231, 5.578, 16.688], [6.566, 6.912, 19.758], [7.466, 1.624, 21.448], [6.465, 9.009, 17.58], [7.424, 3.372, 23.406], [3.077, 5.307, 18.662], [3.464, 8.618, 23.028], [8.714, 8.622, 23.033], [-0.168, 5.12, 19.423], [6.051, 6.868, 21.93], [8.718, 5.121, 23.034], [2.17, 6.874, 23.398], [3.47, 1.618, 23.03], [5.255, 3.738, 15.471], [5.185, 3.214, 17.439], [6.053, 10.37, 21.929], [-0.314, 8.624, 21.643], [3.325, 10.428, 19.066], [7.108, 4.047, 17.237], [8.659, 10.429, 19.616], [10.252, 6.596, 16.029], [8.718, 1.624, 23.034], [2.108, 8.628, 19.312], [-0.312, 1.627, 21.643], [2.215, 5.118, 21.445], [0.8, 6.872, 21.926], [6.101, 10.335, 19.799], [3.428, 3.201, 18.719], [-0.314, 5.123, 21.641], [6.214, 3.211, 19.75], [2.459, 0.063, 16.509], [6.947, 5.852, 10.482], [9.666, 3.472, 16.892], [2.127, 0.393, 14.808], [6.317, 1.511, 17.71], [3.934, 9.344, 16.631], [5.019, 7.202, 16.734], [5.847, 0.723, 13.798], [5.102, 5.124, 18.333], [3.475, 7.278, 18.893], [1.188, 1.252, 17.573], [8.571, 8.194, 14.373], [3.746, 2.239, 14.155], [8.823, 7.698, 16.275], [-0.032, 2.428, 13.515], [1.413, 9.922, 11.215], [7.726, 0.778, 15.359], [9.208, 9.592, 16.344]]}, "run_times": ["melt and quench of 2 cells with the learned potential PET-MAD, 64 runs (163 atoms): 3,030 to 8,620 s each on 4 vCPUs (AMD EPYC, Intel Xeon).", "r²SCAN relaxation, 128 runs (163 atoms): 146 to 1,236 s each on 16 vCPUs (AMD EPYC, Intel Xeon).", "HSE06 single point, 4 runs (163 atoms): 432 to 804 s each on 16 vCPUs (AMD EPYC)."]}